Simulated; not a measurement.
{"formula": "ZrTiCoPd", "space_group": "P4mm", "property": "Bader charges", "method": {"name": "r²SCAN, with Bader's analysis of the density", "program": "our DFT code", "known_error": "In our tests on over 100 crystals, our DFT code's and VASP's mean charges of an element differed by 0.01 e in the median, and by about 0.3 e at most, in perchlorates, where our DFT code's match a calculation with all the electrons."}, "notes": ["A Bader charge is not an oxidation state: in a salt it's usually smaller, and in an alloy it also counts how the atoms share the space.", "Our own script averages the atoms' charges, and gives any maximum of the density on a bond between two like atoms of a non-metal or metalloid to those atoms.", "Electrons between the atoms, as in an electride, count as an atom's unless the density has a maximum there.", "The remaining notes are on the crystal's structure and ground state.", "r²SCAN puts the magnetic metals Cr, Fe and Co too low in energy beside many of their compounds, so one that has been made can seem unstable, most of all where that element is among its competing phases.", "r²SCAN can give a metal moments that are too large, or that the real one lacks, and can choose the wrong order."], "values": {"mean_charges_e": {"Zr": 1.22, "Ti": 1.37, "Co": -1.31, "Pd": -1.27}, "mean_basin_volumes_Å3": {"Zr": 15.3, "Ti": 9.8, "Co": 17.3, "Pd": 20.9}}, "structure": {"cell": {"a": 3.007, "c": 6.99}, "sites": [["Zr", "1a", 0, 0, 0], ["Ti", "1a", 0, 0, 0.4611], ["Co", "1b", 0.5, 0.5, 0.2652], ["Pd", "1b", 0.5, 0.5, 0.693]], "relaxed_in": "r²SCAN", "starting_structure": "a calculated one from the Alexandria database"}, "ground_state": {"method": "r²SCAN", "program": "our DFT code", "energy_above_hull_meV_per_atom": 87, "magnetic_order": "ferromagnetic"}, "run_times": {"this_property": ["Our DFT code, r²SCAN single point with Bader charges (4 atoms, 3,468 k-points, spin-polarised): 2.3 min on 4 vCPUs (AMD EPYC)."]}}